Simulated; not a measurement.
{"material": "amorphous Ge₄₆Ga₁₂As₁₁Se₃₁", "nominal_atomic_percent": {"As": 11.0, "Ga": 12.0, "Ge": 46.0, "Se": 31.0}, "how_its_cells_were_made": "A learned potential (a NEP) cooled 6 melts of about 100 atoms (starting temperature 1200 K) at 0.7 K/ps, under 0.3 GPa, and another, PET-MAD, annealed them. VASP, in r²SCAN+rVV10 without spin, then relaxed each glass's atoms and volume at 0 K. The melts were cooled under a load, which was chosen to bring six trial glasses near their measured densities. So fast a quench leaves more disorder than a real glass has, and the composition may really crystallise or unmix.", "cell": "Number 5 of 6. One cell's values scatter about the glass's.", "atoms_in_the_cell": {"As": 11, "Ga": 11, "Ge": 45, "Se": 30}, "structure": {"method": "A learned potential's quench, last relaxed in r²SCAN+rVV10 by our DFT code.", "cubic_cell_side_angstrom": 13.331, "positions_angstrom": {"As": [[4.45, 3.05, 8.86], [3.22, 4.61, 1.19], [8.45, 6.48, 1.28], [1.57, 9.89, 9.74], [12.34, 1.97, 10.97], [5.85, 7.84, 7.06], [9.47, 8.05, 7.5], [12.54, 4.62, 0.03], [6.59, 7.12, 11.08], [8.72, 4.72, 4.83], [4.4, 9.27, 8.33]], "Ga": [[7.87, 1.12, 4.39], [3.36, 10.52, 6.48], [6.37, 9.4, 12.06], [5.65, 3.09, 1.93], [5.58, 4.11, 6.89], [1.25, 8.28, 0.15], [6.55, 9.58, 5.42], [8.54, 3.08, 9.75], [10.53, 7.68, 1.84], [7.48, 7.01, 8.73], [7.5, 13.19, 11.15]], "Ge": [[0.14, 6.23, 4.44], [9.25, 4.41, 2.41], [0.54, 2.44, 7.38], [11.13, 5.44, 11.36], [11.75, 7.78, 10.63], [9.46, 10.54, 12.93], [0.98, 12.26, 5.38], [2.8, 7.7, 9.32], [9.34, 10.63, 7.29], [4.49, 11.2, 10.02], [12.04, 4.07, 7.65], [11.89, 7.95, 8.15], [3.41, 11.41, 0.78], [10.71, 3.57, 5.64], [5.87, 3.03, 12.74], [11.79, 13.19, 5.7], [13.13, 6.19, 6.93], [0.96, 1.09, 1.32], [3.11, 8.55, 3.35], [2.22, 0.63, 10.66], [2.21, 2.97, 11.53], [4.49, 0.53, 9.58], [0.91, 2.19, 4.89], [12.33, 12.34, 8.04], [3.49, 5.74, 3.47], [12.61, 3.87, 4.11], [0.11, 9.36, 11.59], [0.27, 0.78, 9.2], [2.27, 6.24, 7.42], [4.37, 6.15, 5.98], [8.86, 6.1, 12.21], [11.14, 13.19, 11.32], [9.33, 7.06, 5.25], [13.24, 10.02, 7.91], [2.24, 3.97, 8.29], [10.92, 3.58, 9.75], [4.18, 6.53, 11.14], [1.37, 3.38, 0.43], [10.11, 12.12, 3.1], [4.26, 1.79, 3.65], [2.06, 0.36, 3.53], [3.22, 6.8, 0.08], [1.67, 12.81, 12.8], [11.53, 3.48, 1.98], [4.36, 4.08, 11.09]], "Se": [[5.81, 1.68, 5.6], [3.97, 9.88, 12.14], [5.85, 5.03, 3.26], [7.15, 11.43, 6.74], [4.75, 7.92, 1.56], [5.38, 0.66, 12.11], [7.73, 0.99, 9.08], [11.87, 1.15, 1.5], [7.69, 12.36, 3.23], [12.82, 11.66, 12.55], [1.12, 9.66, 5.82], [7.02, 10.95, 10.28], [8.22, 3.49, 12.17], [11.4, 7.65, 4.18], [8.09, 2.27, 2.19], [4.55, 10.5, 4.34], [7.8, 4.67, 8.0], [2.78, 12.78, 6.99], [9.24, 0.01, 12.84], [10.92, 10.05, 1.56], [1.03, 4.63, 10.29], [3.0, 3.51, 4.83], [9.55, 8.45, 11.27], [7.43, 9.93, 0.73], [9.58, 1.47, 6.11], [7.95, 8.44, 3.89], [10.81, 10.93, 5.25], [12.83, 6.74, 1.17], [10.47, 11.76, 9.49], [1.55, 10.0, 1.85]]}}, "density": {"method": "The volume that VASP's r²SCAN+rVV10 gave after the learned potential's quench.", "known_error": "It was about 4% under the measured density in 32 chalcogenide glasses and films.", "g_per_cm3": 5.07}, "thermal_conductivity": {"method": "Calculated by the harmonic theory of Allen and Feldman, in r²SCAN+rVV10 without spin, by our plane-wave PAW DFT code. That relaxed the cell's atoms again at its volume, to 0.003 eV/Å, and found its force constants by perturbation theory, at 420 eV and Γ. They were interpolated to 4×4×4 wavevectors. The long-ranged forces of the Born charges are left out in this cell, where the filled and empty levels at that k-point, which may be a defect's, lie within 0.5 eV, and the levels there are smeared by 0.05 eV. A mode's diffusivity sums its couplings to the others by the heat flux, and we gave that sum's delta function a Gaussian's standard deviation of 0.52 meV, which is four spacings of the lower half of the modes. The modes have Bose–Einstein statistics, and the structure is frozen at every temperature. Anharmonicity, the long free paths of sound waves, any electrons' heat and a film's interfaces are left out.", "known_error": "It usually reads low, and it failed its check on changes. For about 35 chalcogenide glasses and films at room temperature, it gave a median of about 0.75 of the measured value, and 0.6 to 1.15 for eight in ten. Most bulk selenides read about 0.7, as did Ge₂Sb₂Te₅, the best-measured film, while one laboratory's films and two Te-rich glasses mostly read high. It followed the changes among bulk Ge–Ga–Se glasses, but among like tellurides it did worse than assuming none. Other temperatures are unchecked, and many such glasses soften or crystallise below 600 K.", "at_300_k_w_per_m_k": 0.263, "along_x_y_and_z_at_300_k_w_per_m_k": [0.269, 0.264, 0.255], "by_temperature_w_per_m_k": {"100 K": 0.223, "150 K": 0.245, "200 K": 0.255, "250 K": 0.26, "300 K": 0.263, "400 K": 0.265, "500 K": 0.267, "600 K": 0.267}}, "run_times": ["r²SCAN+rVV10 relaxation, perturbation theory and Allen–Feldman sums in our DFT code (97 atoms): 826 s on 16 vCPUs (AMD EPYC)."]}